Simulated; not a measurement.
{"formula": "BaBiO3", "space_group": "Pm-3m", "property": "Bader charges", "method": {"name": "r²SCAN, with Bader's analysis of the density", "program": "our DFT code", "known_error": "In our tests on over 100 crystals, our DFT code's and VASP's mean charges of an element differed by 0.01 e in the median, and by about 0.3 e at most, in perchlorates, where our DFT code's match a calculation with all the electrons."}, "notes": ["A Bader charge is not an oxidation state: in a salt it's usually smaller, and in an alloy it also counts how the atoms share the space.", "Our own script averages the atoms' charges, and gives any maximum of the density on a bond between two like atoms of a non-metal or metalloid to those atoms.", "Electrons between the atoms, as in an electride, count as an atom's unless the density has a maximum there.", "The values leave out spin–orbit coupling."], "caution": "The crystal's structure or ground state is in some doubt; see the notes after the results.", "structure": {"cell": {"a": 4.37}, "sites": [["Ba", "1a", 0, 0, 0], ["Bi", "1b", 0.5, 0.5, 0.5], ["O", "3c", 0, 0.5, 0.5]], "relaxed_in": "r²SCAN", "starting_structure": "a calculated one from the Materials Project"}, "values": {"mean_charges_e": {"Ba": 1.62, "Bi": 2.24, "O": -1.28}, "mean_basin_volumes_Å3": {"Ba": 24.7, "Bi": 14.0, "O": 14.9}}, "ground_state": {"method": "r²SCAN", "program": "our DFT code", "energy_above_hull_meV_per_atom": 27, "magnetic_order": "none"}, "notes_on_the_results": {"notes": ["The remaining notes are on the crystal's structure and ground state.", "The crystal lies 27 meV per atom above another structure of this formula, a measured one (COD 2100570) in space group C2/m.", "By the formula's charges, its Bi has a partly filled s shell, so in the real crystal those ions may split into two valences and open a gap. In our tests BaBiO₃, SrBiO₃ and BiO₂ were metals with one Bi site, but had gaps in lower forms with two."]}, "run_times": {"this_property": ["Our DFT code, r²SCAN single point with Bader charges (5 atoms, 11×11×11 k-mesh): 4 s on 4 vCPUs (AMD EPYC)."]}}